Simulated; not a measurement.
{"formula": "K6HgSe4", "space_group": "P6_3mc", "property": "band gap", "method": {"name": "HSE06, without phonons or spin–orbit coupling, but for the values that name the coupling", "program": "dft", "known_error": "In our tests on 150 semiconductors to which it gave 1 to 4 eV, HSE06 missed the measured gap by 0.3 eV on average, and was up to about 1 eV too narrow in ionic ones."}, "notes": ["The change that spin–orbit coupling makes to the gap is from HSE06 made self-consistent with it.", "In our tests on 16 gaps under 4 eV, HSE06 with the coupling was 0.2 eV narrower than measured on average, and it can be 1 eV narrower in an ionic crystal."], "structure": {"cell": {"a": 10.352, "c": 7.795}, "sites": [["K", "6c", 0.1495, 0.8505, 0], ["K", "6c", 0.4754, 0.5246, 0.3227], ["Hg", "2b", "1/3", "2/3", 0.6974], ["Se", "2b", "1/3", "2/3", 0.0481], ["Se", "6c", 0.1893, 0.8107, 0.5937]], "relaxed_in": "r²SCAN+rVV10", "starting_structure": "a calculated one from the Materials Project"}, "values": {"band_gap_eV": 2.25, "gap_type": "direct", "valence_top_at": "Γ", "conduction_bottom_at": "Γ", "least_direct_gap_eV": 2.25, "band_gap_with_spin_orbit_eV": 2.17, "least_direct_gap_with_spin_orbit_eV": 2.17}, "ground_state": {"method": "r²SCAN+rVV10", "program": "dft", "energy_above_hull_meV_per_atom": 0, "band_gap_eV": 1.7, "band_gap_with_spin_orbit_eV": 1.63, "magnetic_order": "none"}, "run_times": {"this_property": ["HSE06 single point with band energies (22 atoms, 3×3×3 k-mesh, bands at 4 k-points): 59 s on 32 vCPUs (AMD EPYC).", "HSE06 single point (22 atoms, 12 k-points): 39 s on 16 vCPUs (AMD EPYC).", "HSE06+SOC single point (22 atoms, 12 k-points): 1.9 min on 32 vCPUs (AMD EPYC).", "Together these used 1.7 vCPU-hours."]}}